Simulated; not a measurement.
{"formula": "NaRhF5", "space_group": "C2/c", "property": "a calculation that gave no result", "of": {"calculation": "magnetocrystalline anisotropy", "settings": {"functional": "r2SCAN", "self-consistent": false}}, "method": {"name": "magnetocrystalline anisotropy, for the crystal as relaxed in r²SCAN", "program": "dft"}, "notes": ["The remaining notes are on the crystal's structure and ground state.", "r²SCAN can choose the wrong magnetic order, or give one to a crystal that really has none."], "caution": "The crystal's structure or ground state is in some doubt; see the notes after the results.", "structure": {"cell": {"a": 9.037, "b": 6.56, "c": 7.502, "beta": 114.86}, "sites": [["Na", "4e", 0, 0.464, 0.25], ["Rh", "4a", 0, 0, 0], ["F", "4e", 0, 0.0956, 0.25], ["F", "8f", 0.0219, 0.2832, 0.9667], ["F", "8f", 0.2279, 0.0297, 0.6234]], "relaxed_in": "r²SCAN", "starting_structure": "a calculated one from the Alexandria database"}, "ground_state": {"method": "r²SCAN", "program": "dft", "energy_above_hull_meV_per_atom": 1, "magnetic_order": "antiferromagnetic"}, "notes_on_the_results": {"notes": ["The anisotropy is not settled, since second variation couldn't be solved, and self-consistent runs alone aren't made for an order of so low a symmetry. The finest k-mesh has 75 points, with a smearing of 0.05 eV.", "The remaining notes are on the crystal's structure and ground state.", "Without a U, the gap in r²SCAN of a compound with moments on an open d shell can be several times too narrow.", "The ground state leaves out spin–orbit coupling, which is strong on Rh, and can change or remove the moments, and with them the order and any gap."]}, "run_times": {"this_calculation": ["r²SCAN single point with force-theorem magnetic anisotropy, stopped by an error (14 atoms, 75 k-points, spin-polarised): 55 s on 16 vCPUs (Intel Xeon).", "r²SCAN single point (14 atoms, 75 k-points, spin-polarised): 37 s on 16 vCPUs (Intel Xeon).", "pymatgen, Ewald sums of magnetic dipoles: 1 s on 4 vCPUs (AMD EPYC).", "Together these used 25 vCPU-minutes."]}}